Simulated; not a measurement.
{"formula": "Na4Mn3US8", "space_group": "R-3m", "property": "band gap", "method": {"name": "HSE06, without phonons or spin–orbit coupling", "program": "dft", "known_error": "In our tests HSE06 left no gap in two magnets that are measured to have one of about 1 eV or more."}, "notes": ["The calculation keeps the crystal's symmetry, so it could miss a gap that needs orbitals or charges to order, or atoms to pair.", "The remaining notes are on the crystal's structure and ground state.", "A partly filled 5f shell has several states in r²SCAN, and a calculation can end in one that is up to 0.1 eV per atom above the lowest, with another gap and another ranking of the magnetic orders.", "The ground state's moments on uranium are the spins alone, without the orbital moments that spin–orbit coupling brings. The real moments on uranium, and their order, may be quite different, or they may vanish.", "Without a U, r²SCAN can turn an insulating sulfide or selenide with moments into a metal, as r²SCAN did GaV₄S₈ in our tests, though most such metals had no gap in HSE06 either.", "r²SCAN can give a metal moments that are too large, or that the real one lacks, and can choose the wrong order."], "caution": "Some of these results are doubtful; see the notes after them.", "values": {"band_gap_eV": 0.0}, "structure": {"cell": {"a": 7.505, "c": 19.748}, "sites": [["Na", "3a", 0, 0, 0], ["Na", "9e", 0.5, 0, 0], ["Mn", "9d", 0.5, 0, 0.5], ["U", "3b", 0, 0, 0.5], ["S", "6c", 0, 0, 0.2313], ["S", "18h", 0.1658, 0.8342, 0.0927]], "relaxed_in": "r²SCAN", "starting_structure": "a calculated one from the Alexandria database"}, "ground_state": {"method": "r²SCAN", "program": "dft", "energy_above_hull_meV_per_atom": 29, "band_gap_eV": 0.0, "band_gap_with_spin_orbit_eV": 0.0, "magnetic_order": "antiferromagnetic", "kind_of_order_is_decided_in_this_method": false}, "notes_on_the_results": {"notes": ["The moments change markedly in HSE06: one on U is 1.27 μB and has turned over, against 0.97 μB in r²SCAN.", "The remaining notes are on the crystal's structure and ground state.", "The magnetic order is undecided, since the lowest states are too close to rank with confidence.", "The ground state's Fermi level lies about 0.2 eV below a gap of about 0.3 eV, with 2 holes between them for every 32 atoms. r²SCAN puts the filled 5f levels of uranium too high and the empty ones too low, which can close a gap."]}, "run_times": {"this_property": ["HSE06 single point with band energies, 2 runs (32 atoms, 32 k-points, bands at 2 k-points, spin-polarised): 5.3 to 8.8 min each on 32 vCPUs (AMD EPYC).", "PBEsol+U single point, 4 runs (32 atoms, 4 k-points, spin-polarised): 21 to 87 s each on 4 vCPUs, summing to 2.5 min.", "PBEsol+U search for the lowest filling of the orbitals (32 atoms, 4 k-points, spin-polarised, light settings): 2.0 min on 4 vCPUs (Intel Xeon).", "Together these used 7.8 vCPU-hours."]}}